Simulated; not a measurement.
{"formula": "Hf6GeBi2", "space_group": "P-62m", "property": "relaxed structure and formation energy", "method": {"name": "r²SCAN", "program": "our DFT code", "known_error": "On compounds other than oxides and halides in our tests, it missed measured formation enthalpies by 0.06 eV per atom and volumes by 1.6% on average. Its competing phases and elements may have used any of our builds. Put on one zero, their energies agreed within 0.13 meV per atom in nine of ten, but about one magnetic run in fifty ended in another state."}, "notes": ["A learned potential took the relaxation's first steps, and DFT finished it. No distortion of lower symmetry was looked for, except any that an order of spins or orbitals brings, so the crystal may be unstable against one.", "The hull is built from a list of measured and predicted phases of these elements, in the same method. Most of those were relaxed by a learned potential and then loosely by DFT, which in a few left the potential's cell as it was.", "In our tests the cohesive energies of 22 transition metals missed by 0.4 eV per atom on average, and a compound carries its elements' errors in proportion.", "Without spin–orbit coupling, which lowers free atoms of Tl, Pb, Bi and Po, the cohesive energy is too high.", "The states at the Fermi level are averaged over about 0.1 eV.", "A label such as Hf1 counts that element's sites, in the structure's order.", "The formation energy is relative to hcp Hf, diamond Ge and rhombohedral Bi.", "Our list of phases has no other structure of this formula, so none was compared."], "structure": {"cell": {"a": 7.583, "c": 3.939}, "sites": [["Hf", "3f", 0.3882, 0, 0], ["Hf", "3g", 0.7608, 0, 0.5], ["Ge", "1a", 0, 0, 0], ["Bi", "2d", "1/3", "2/3", 0.5]], "relaxed_in": "r²SCAN", "before_relaxation": {"source": "a calculated one from the Open Quantum Materials Database", "space_group": "P-62m", "cell": {"a": 7.627, "c": 3.939}, "sites": [["Hf", "3f", 0.3863, 0, 0], ["Hf", "3g", 0.7602, 0, 0.5], ["Ge", "1a", 0, 0, 0], ["Bi", "2d", "1/3", "2/3", 0.5]]}}, "values": {"formation_energy_eV_per_atom": -0.363, "energy_above_hull_meV_per_atom": 18, "cohesive_energy_eV_per_atom": 5.54, "band_gap_eV": 0.0, "states_at_fermi_level_per_eV_per_atom": 0.37, "unenhanced_sommerfeld_coefficient_mJ_per_K2_per_mol_of_atoms": 0.87, "density_g_per_cm3": 13.22, "volume_Å3_per_atom": 21.79, "magnetic_order": "none", "formation_energy_with_spin_orbit_eV_per_atom": -0.346, "band_gap_with_spin_orbit_eV": 0.0, "states_at_fermi_level_with_spin_orbit_per_eV_per_atom": 0.42, "dimensions_of_bonding": 3, "is_polar": false, "nearest_neighbours_Å": {"Hf–Ge": 2.68, "Hf–Bi": 2.95}, "neighbours": {"Hf1": "1 Ge at 2.94 Å, 4 Bi at 3.06 Å and 6 Hf (4 at 3.24 and 2 at 3.44 Å)", "Hf2": "2 Ge at 2.68 Å (95° apart), 2 Bi at 2.95 Å and 8 Hf (2 at 3.14, 4 at 3.24 and 2 at 3.44 Å)", "Ge": "9 Hf (6 at 2.68 and 3 at 2.94 Å) [tricapped trigonal prism]", "Bi": "9 Hf (3 at 2.95 and 6 at 3.06 Å)"}, "shortest_distances_of_other_pairs_Å": {"Ge–Ge": 3.94, "Bi–Bi": 3.94}, "lowest_mixture_of_other_formulas": [{"formula": "Hf2Bi", "space_group": "C2/m", "share_of_atoms": 0.667, "formation_energy_eV_per_atom": -0.212, "structure_is_from": "the Materials Project"}, {"formula": "Hf2Ge", "space_group": "I4/mcm", "share_of_atoms": 0.333, "formation_energy_eV_per_atom": -0.718, "structure_is_from": "the Materials Project"}], "energy_above_that_mixture_meV_per_atom": 18}, "notes_on_the_results": {"notes": ["The values with spin–orbit coupling rest on a further run, with no atom moved. All the others leave it out. In our tests on six compounds, our DFT code and VASP differed by 0.01 eV per atom on average in the coupling's effect on the formation energy. The coupling's change in the states at the Fermi level is only rough, above all near a band's edge, since its tetrahedra aren't corrected for the bands' curvature. The states vary steeply with energy near the Fermi level, so their average can be far from the density at that level itself.", "No lower state came from starting with parallel spins."]}, "run_times": {"relaxation_and_ground_state": ["The learned potential PET-MAD, first guess at the structure, which DFT may not use (9 atoms): 13 s on 4 vCPUs (AMD EPYC).", "Our DFT code, r²SCAN single point, 5 runs (9 atoms): from 22 s (225 k-points, light settings) to 47 s (225 k-points, spin-polarised, light settings) on 4 vCPUs (Intel Xeon), summing to 3.2 min.", "Our DFT code, r²SCAN relaxation (9 atoms, 250 k-points, 6 steps): 64 s on 4 vCPUs (Intel Xeon).", "Our DFT code, r²SCAN single point with band energies (9 atoms, 270 k-points, bands at 128 k-points): 32 s on 16 vCPUs (Intel Xeon).", "Our DFT code, r²SCAN single point with density of states (9 atoms, 128 k-points, 1,024-point k-mesh for the density of states): 29 s on 4 vCPUs (Intel Xeon).", "Our DFT code, r²SCAN+SOC single point with density of states (9 atoms, 128 k-points, 1,024-point k-mesh for the density of states): 40 s on 16 vCPUs (Intel Xeon).", "Together these used 39 vCPU-minutes."]}}